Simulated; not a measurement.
{"formula": "Zr3NiIrAuZn3", "space_group": "P-6", "property": "Mössbauer parameters", "of": {"nucleus": "193Ir"}, "method": {"name": "r²SCAN", "program": "dft", "known_error": "These runs use's own PAW data, which differ from the ground state's."}, "notes": ["Spin–orbit coupling is left out, which can move the gradients at and beside Ir and Au. In our tests it moved some heavy elements' by next to nothing, and Bi's in Bi₂Se₃ by over half."], "structure": {"cell": {"a": 7.164, "c": 3.417}, "sites": [["Zr", "3j", 0.074, 0.3333, 0], ["Ni", "1b", 0, 0, 0.5], ["Ir", "1d", "1/3", "2/3", 0.5], ["Au", "1e", "2/3", "1/3", 0], ["Zn", "3k", 0.3856, 0.3229, 0.5]], "relaxed_in": "r²SCAN", "starting_structure": "a calculated one from the Open Quantum Materials Database"}, "values": {"sites": {"Ir": {"isomer_shift_mm_per_s": 1.96, "quadrupole_splitting_mm_per_s": 6.11, "Vzz_1e21_V_per_m2": 39.6, "asymmetry": 0, "Vzz_axis": "along c"}}}, "ground_state": {"method": "r²SCAN", "program": "dft", "energy_above_hull_meV_per_atom": 3, "magnetic_order": "none"}, "notes_on_the_results": {"notes": ["The parameters are for atoms at rest. Velocities are for the γ ray of 73 keV. The splitting has the sign of eQVzz, for the ground level's tabulated quadrupole moment Q of +751 mb (Stone, IAEA, INDC(NDS)-0833, 2021).", "By Löwdin's projections in the DFT code, Ir's d orbitals hold 8.10 electrons, and dxy + dx²−y² − (dxz + dyz)/2 − dz² is +0.03, with z along the axis of Vzz. These counts move charge from anions to cations, so they compare only between sites with like neighbours, and to about 0.03 electron. A positive imbalance makes Vzz more positive, but uneven p orbitals, which aren't counted, often outweigh it.", "The isomer shift is against Ir metal, from the density at the nucleus by a straight line that is fitted to the measured shifts of 7 sites. So few sites make the known error itself unsure, and five of them are complex ions, which we calculated in salts of our own choice."]}, "run_times": {"this_property": ["r²SCAN single point with electric field gradients (9 atoms, 3,456 k-points): 4.8 min on 4 vCPUs (Intel Xeon).", "r²SCAN single point with electric field gradients on a coarser k-mesh as a check (9 atoms, 1,425 k-points): 62 s on 4 vCPUs (Intel Xeon).", "r²SCAN single point (9 atoms, 735 k-points): 46 s on 4 vCPUs (AMD EPYC).", "Together these used 26 vCPU-minutes."]}}